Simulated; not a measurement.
{"formula": "LiI", "space_group": "Fm-3m", "property": "the elastic constants, and the bulk, shear and Young's moduli, in HSE06", "method": {"name": "small strains in HSE06, starting from the crystal as relaxed in HSE06", "program": "dft", "run_in": "HSE06", "as_run": ["The DFT code strained the relaxed crystal in HSE06. Its stresses are corrected for a coarse k-mesh by runs of r²SCAN."], "in_general": "The crystal is relaxed in HSE06, with D3 dispersion if its ground state is in HSE06+D3 or has layers, chains or molecules, and strained slightly along each independent direction, in its magnetic order. Each cell's atoms are relaxed on a coarse k-mesh, and r²SCAN's change of stress on a fine one corrects for that, except in magnetic, correlated or nearly gapless insulators. The moduli are Hill's means at 0 K. The DFT code relaxes the crystal and each strained cell's atoms, and gives the stresses. Our own scripts combine them and fit the constants."}, "notes": ["The DFT code strained the relaxed crystal in HSE06. Its stresses are corrected for a coarse k-mesh by runs of r²SCAN."], "values": {"bulk_modulus_in_HSE06_in_GPa": 20, "shear_modulus_in_HSE06_in_GPa": 13, "Young's_modulus_in_HSE06_in_GPa": 32}, "structure": {"cell": {"a": 6.003}, "sites": [["Li", "4a", 0, 0, 0], ["I", "4b", 0.5, 0.5, 0.5]], "relaxed_in": "HSE06", "starting_structure": "a measured one from the Crystallography Open Database"}, "notes_on_the_results": {"notes": ["Elastic constants in GPa (atoms relaxed under strains of about 1%): C₁₁ = 33.4, C₁₂ = 13.1, C₄₄ = 15.1.", "A polycrystal, by Hill's mean: bulk modulus 19.9 GPa, shear modulus 12.9 GPa, Young's modulus 31.8 GPa, Poisson's ratio 0.23.", "Held at the hybrid's lattice and not its own, and with its atoms relaxed, r²SCAN gives a bulk modulus of 21.6 GPa and a shear modulus of 14.1 GPa."]}, "run_times": {"this_calculation": ["r²SCAN relaxation in a fixed cell for the elastic constants, 3 runs (2 atoms, 7×7×7 k-mesh, 1 step): 3 to 7 s each on 4 vCPUs (Intel Xeon), summing to 14 s.", "HSE06 relaxation in a fixed cell for the elastic constants, 2 runs (2 atoms, 4×4×4 k-mesh, 1 step): 4 s each on 16 vCPUs (Intel Xeon).", "r²SCAN single point for the elastic constants, 4 runs (2 atoms): from 1 s (4×4×4 k-mesh) to 2 s (7×7×7 k-mesh) on 4 vCPUs (Intel Xeon), summing to 6 s.", "Together these used 3.5 vCPU-minutes."]}}